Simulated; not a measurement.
{"formula": "LiTiTe2", "space_group": "P-3m1", "property": "band gap", "method": {"name": "HSE06, without phonons or spin–orbit coupling", "program": "dft", "known_error": "In our tests on 44 magnetic insulators of 3d metals, HSE06 missed the measured gap, mostly an edge of absorption, by 0.7 eV on average, and was usually too wide."}, "notes": ["The least direct gap is taken within one spin.", "Spin–orbit coupling, which is left out, may narrow this gap.", "In our tests on 257 tellurides, it took 0.2 eV off the gap in the median, and up to 0.6.", "HSE06 can hold up moments and open a false gap in a compound that is really a metal, as many with one d electron or a mixed valence are.", "HSE06 with spin–orbit coupling isn't set up here for magnets.", "The remaining notes are on the crystal's structure and ground state.", "r²SCAN can give a metal moments that are too large, or that the real one lacks, and can choose the wrong order."], "caution": "The crystal's structure or ground state is in some doubt; see the notes after the results.", "structure": {"cell": {"a": 4.002, "c": 6.896}, "sites": [["Li", "1a", 0, 0, 0], ["Ti", "1b", 0, 0, 0.5], ["Te", "2d", "1/3", "2/3", 0.2624]], "relaxed_in": "r²SCAN", "starting_structure": "a calculated one from the Materials Project"}, "values": {"band_gap_eV": 0.9, "gap_type": "between opposite spins", "valence_top_at": "Γ", "conduction_bottom_at": "L", "least_direct_gap_eV": 1.1, "least_direct_gap_at": "Γ", "band_gap_with_spin_orbit_eV": null}, "ground_state": {"method": "r²SCAN", "program": "dft", "energy_above_hull_meV_per_atom": 0, "band_gap_eV": 0.0, "band_gap_with_spin_orbit_eV": 0.0, "magnetic_order": "ferromagnetic", "kind_of_order_is_decided_in_this_method": false}, "notes_on_the_results": {"notes": ["The valence top is in the majority spin, and the conduction bottom in the other.", "The structure was relaxed as a metal's, since r²SCAN leaves it no gap.", "The remaining notes are on the crystal's structure and ground state.", "Learned potentials relaxed some other structures of this formula and put them higher, and DFT didn't calculate them, so one may still be lower.", "The magnetic order is undecided, since the lowest states are too close to rank with confidence.", "The Ti ions lie on a symmetry axis and, by a rough count from the net moment, may have their d level partly filled, and no run started from a Jahn–Teller distortion that alternates from ion to ion. So r²SCAN could have missed a gap that needs such a distortion, or an order of the orbitals or charges."]}, "run_times": {"this_property": ["HSE06 single point with band energies (4 atoms, 196 k-points, bands at 6 k-points, spin-polarised): 39 s on 16 vCPUs (AMD EPYC).", "PBEsol+U single point, 2 runs (4 atoms, 36 k-points, spin-polarised): 4 to 5 s each on 4 vCPUs (AMD EPYC).", "PBEsol+U search for the lowest filling of the orbitals (4 atoms, 36 k-points, spin-polarised, light settings): 20 s on 4 vCPUs (AMD EPYC).", "HSE06 single point with band energies, with its SCF unconverged, 2 runs (4 atoms, 196 k-points, bands at 6 k-points, spin-polarised): 39 to 68 s each on 16 vCPUs (AMD EPYC).", "Together these used 41 vCPU-minutes."]}}